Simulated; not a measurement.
{"formula": "Ba5As2O2", "space_group": "Fmmm", "property": "orbital make-up of the electronic states", "method": {"name": "r²SCAN+rVV10, with Löwdin's projections of the states", "program": "our DFT code", "known_error": "In our tests on 61 crystals, our DFT code and VASP agreed within 0.05 eV on a centre and 1 point on a share nine times in ten, but another choice of orbitals often changes a share by 10 to 60% of itself, and typically moves a centre by 0.1 eV, or by 0.3 for an early metal's d and 0.7 for a metal's p."}, "notes": ["Our DFT code projects the states on free atoms' orbitals, made orthogonal by Löwdin's method, and our own script averages over energy, so counts and shares are approximate.", "A shell's centre is the mean energy of the middle 80% of its filled states, over all its element's atoms, and its marks are the means around their 10% and 90% points. Its count includes its share of the bonds, so a formally empty shell has one too.", "What a shell has below the lowest energy that is counted, as in the 2s bands of N, O and F, is left out, so its count can be short.", "Energies are from the valence-band top, and states are counted down to −12 eV, or −17 for Ba 5p and As 4s. A shell may have gaps between its marks, so its centre is a mean and needn't be a level. Weight in a distant band can pull a mark far out, and the centre too.", "The shares of the highest filled and the lowest empty state are means over any states that are degenerate with them. Those within 0.3 eV can differ, since a flatter band nearby can outweigh that state.", "The rest of the states lies in shells that aren't named, such as most elements' outer s, or in no orbital, as between the atoms. At the lowest empty state it is so large that the named shells are a poor description. Most metals' empty p shells aren't projected on, so their neighbours' counts and shares take in part of that weight.", "The empty d shell of Ba is projected on for the shares, and not for the counts.", "The d shell of Ba is wide enough to take in part of the neighbours' states, so its weight in the filled states can be too high.", "These states are calculated without spin–orbit coupling, which would split Ba 5p."], "caution": "The crystal's structure or ground state is in some doubt; see the notes after the results.", "structure": {"cell": {"a": 10.303, "b": 10.439, "c": 21.381}, "sites": [["Ba", "8f", 0.25, 0.25, 0.25], ["Ba", "8h", 0, 0.1749, 0], ["Ba", "8i", 0, 0, 0.2383], ["Ba", "16n", 0.2251, 0, 0.3911], ["As", "16m", 0, 0.2343, 0.3565], ["O", "8d", 0.25, 0, 0.25], ["O", "8g", 0.1747, 0, 0]], "relaxed_in": "r²SCAN+rVV10", "starting_structure": "a calculated one from the Alexandria database"}, "values": {"filled_shells": {"Ba 5p": {"electrons_per_atom": 5.9, "centre_eV": -12.96, "lower_mark_eV": -13.5, "upper_mark_eV": -12.2}, "As 4s": {"electrons_per_atom": 1.8, "centre_eV": -8.82, "lower_mark_eV": -9.6, "upper_mark_eV": -8.7}, "As 4p": {"electrons_per_atom": 4.8, "centre_eV": -0.86, "lower_mark_eV": -1.4, "upper_mark_eV": -0.3}, "O 2p": {"electrons_per_atom": 5.3, "centre_eV": -2.66, "lower_mark_eV": -3.2, "upper_mark_eV": -1.9}}, "shares_within_0.3_eV_of_the_valence_band_top_percent": {"As 4p": 77, "Ba 5d": 15, "O 2p": 1, "the rest": 7}, "shares_within_0.3_eV_of_the_conduction_band_bottom_percent": {"Ba 5d": 51, "As 4p": 7, "As 4s": 3, "O 2p": 1, "the rest": 39}, "shares_of_the_highest_filled_state_percent": {"As 4p": 81, "Ba 5d": 11, "O 2p": 2, "the rest": 6}, "shares_of_the_lowest_empty_state_percent": {"Ba 5d": 42, "As 4s": 6, "As 4p": 2, "the rest": 51}}, "ground_state": {"method": "r²SCAN+rVV10", "program": "our DFT code", "energy_above_hull_meV_per_atom": 31, "magnetic_order": "none"}, "notes_on_the_results": {"notes": ["The highest energy at which Ba 5p holds most of the states is −11.98 eV, and the next band begins 2.80 eV above that.", "The remaining notes are on the crystal's structure and ground state.", "Another structure of this formula, one from OQMD in space group Ima2, lies 10 meV per atom below the crystal.", "At its size, the gap in r²SCAN+rVV10 is typically 20 to 40% too narrow, by our tests, and can be under half the real one."]}, "run_times": {"this_property": ["Our DFT code, r²SCAN+rVV10 single point with density of states, 2 runs (18 atoms, 5×5×5 k-mesh, 8×8×8 k-mesh for the density of states): 53 to 77 s each on 16 vCPUs (AMD EPYC).", "Of these, the runs added for the analysis of the shells (methods run: r²SCAN+rVV10) used 14 vCPU-minutes.", "Of these, the runs added for the analysis of the band edges (methods run: r²SCAN+rVV10) used 21 vCPU-minutes.", "A calculation may also rest on runs that weren't added for it."]}}